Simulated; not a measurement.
{"formula": "AlSiPS", "space_group": "P3m1", "property": "effective masses", "method": {"name": "r²SCAN+rVV10 without spin–orbit coupling or phonons, as the bare bands' conductivity masses, averaged over each edge's carriers at 300 K", "program": "The DFT code and BoltzTraP2 26.3.1", "known_error": "In our tests against HSE06 with spin–orbit coupling, r²SCAN's mean masses were 8% off for the electrons of 12 semiconductors and 13% off for the holes of nine, which were mostly too light."}, "notes": ["A carrier's mass is the harmonic mean over directions.", "The distance to the next band is the least at one k-point, among the states within 0.1 eV of the edge.", "The remaining notes are on the crystal's structure and ground state.", "The gap in r²SCAN+rVV10 is typically 20 to 30% too narrow, by our tests."], "values": {"electron_mass_mₑ": 0.56, "electron_masses_by_direction_mₑ": {"in the ab plane": 0.63, "along c": 0.47}, "electron_density_of_states_mass_mₑ": 1.4, "effective_density_of_conduction_states_at_300_K_per_cm3": 4e+19, "conduction_bottom_at": "L", "distance_to_the_next_conduction_band_eV": 0.41, "hole_mass_mₑ": 0.58, "hole_masses_by_direction_mₑ": {"in the ab plane": 3.4, "along c": 0.22}, "hole_density_of_states_mass_mₑ": 1.7, "effective_density_of_valence_states_at_300_K_per_cm3": 5.5e+19, "valence_top_at": "A", "distance_to_the_next_valence_band_eV": 0.99}, "structure": {"cell": {"a": 3.554, "c": 7.82}, "sites": [["Al", "1a", 0, 0, 0], ["Si", "1a", 0, 0, 0.3121], ["P", "1b", "1/3", "2/3", 0.4399], ["S", "1c", "2/3", "1/3", 0.8691]], "relaxed_in": "r²SCAN+rVV10", "starting_structure": "a calculated one from the Alexandria database"}, "ground_state": {"method": "r²SCAN+rVV10", "program": "dft", "energy_above_hull_meV_per_atom": 110, "magnetic_order": "none"}, "run_times": {"this_property": ["r²SCAN+rVV10 single point with band energies, 5 runs (4 atoms, 144 k-points): from 7 s (bands at 100 k-points) to 12 s (bands at 260 k-points) on 4 vCPUs (AMD EPYC), summing to 52 s.", "BoltzTraP2, band interpolation and Boltzmann transport (4 atoms, 2 bands, 610 irreducible k-points): 17 s on 4 vCPUs (Intel Xeon).", "Together these used 4.6 vCPU-minutes."]}}